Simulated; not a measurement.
{"formula": "Ba3GaAlGe2", "space_group": "Imm2", "property": "orbital make-up of the electronic states", "method": {"name": "r²SCAN, with Löwdin's projections of the states", "program": "our DFT code", "known_error": "In our tests on 61 crystals, our DFT code and VASP agreed within 0.05 eV on a centre and 1 point on a share nine times in ten, but another choice of orbitals often changes a share by 10 to 60% of itself, and typically moves a centre by 0.1 eV, or by 0.3 for an early metal's d and 0.7 for a metal's p."}, "notes": ["Our DFT code projects the states on free atoms' orbitals, made orthogonal by Löwdin's method, and our own script averages over energy, so counts and shares are approximate.", "A shell's centre is the mean energy of the middle 80% of its filled states, over all its element's atoms, and its marks are the means around their 10% and 90% points. Its count includes its share of the bonds, so a formally empty shell has one too.", "Energies are from the Fermi level, and states are counted down to −17 eV. A shell may have gaps between its marks, so its centre is a mean and needn't be a level. Weight in a distant band can pull a mark far out, and the centre too.", "Densities of states are of both spins, and are converged to about 5%, except beside narrow peaks and in dips. Those at the Fermi level are averaged over about 0.1 eV, so beside a steep edge they take in its tail.", "The rest of the states lies in shells that aren't named, such as most elements' outer s, or in no orbital, as between the atoms. Most metals' empty p shells aren't projected on, so their neighbours' counts and shares take in part of that weight.", "The empty d shell of Ba is projected on for the shares, and not for the counts.", "The d shell of Ba is wide enough to take in part of the neighbours' states, so its weight at the Fermi level can be too high.", "These states are calculated without spin–orbit coupling, which would split Ba 5p."], "values": {"filled_shells": {"Ba 5p": {"electrons_per_atom": 6.0, "centre_eV": -13.99, "lower_mark_eV": -14.4, "upper_mark_eV": -13.4}, "Ga 4s": {"electrons_per_atom": 1.2, "centre_eV": -6.43, "lower_mark_eV": -9.0, "upper_mark_eV": -3.4}, "Ga 4p": {"electrons_per_atom": 2.6, "centre_eV": -2.46, "lower_mark_eV": -8.6, "upper_mark_eV": -0.4}, "Al 3p": {"electrons_per_atom": 2.5, "centre_eV": -2.71, "lower_mark_eV": -9.1, "upper_mark_eV": -0.4}, "Ge 4s": {"electrons_per_atom": 1.5, "centre_eV": -8.06, "lower_mark_eV": -9.0, "upper_mark_eV": -4.6}, "Ge 4p": {"electrons_per_atom": 3.7, "centre_eV": -1.79, "lower_mark_eV": -4.7, "upper_mark_eV": -0.7}}, "states_at_the_fermi_level_per_eV_per_atom": 0.35, "mean_states_per_eV_per_atom_in_ranges_from_the_fermi_level": {"−1.5 to 0 eV": 0.63, "−0.3 to 0 eV": 0.36, "0 to 0.3 eV": 0.32, "0 to 1.5 eV": 0.57}, "shares_at_the_fermi_level_percent": {"Ba 5d": 62, "Ge 4p": 11, "Ga 4p": 10, "Al 3p": 9, "Ga 4s": 1, "the rest": 6}, "states_at_the_fermi_level_per_eV_per_atom_of_its_element": {"Ba 5d": 0.51, "Ga 4s": 0.031, "Ga 4p": 0.24, "Al 3p": 0.21, "Ge 4s": 0.006, "Ge 4p": 0.14}}, "structure": {"cell": {"a": 4.34, "b": 5.131, "c": 19.885}, "sites": [["Ba", "2a", 0, 0, 0], ["Ba", "2a", 0, 0, 0.3659], ["Ba", "2b", 0, 0.5, 0.6796], ["Ga", "2b", 0, 0.5, 0.1189], ["Al", "2b", 0, 0.5, 0.2452], ["Ge", "2a", 0, 0, 0.5472], ["Ge", "2a", 0, 0, 0.8156]], "relaxed_in": "r²SCAN", "starting_structure": "a calculated one from the Open Quantum Materials Database"}, "ground_state": {"method": "r²SCAN", "program": "our DFT code", "energy_above_hull_meV_per_atom": 0, "magnetic_order": "none"}, "notes_on_the_results": {"notes": ["Within 1.5 eV of the Fermi level the density of states, per eV and atom and averaged over about 0.1 eV, is highest (1.06) at −1.25 eV. It stays above half of that from −2.23 to −0.68 eV, which reaches beyond those 1.5 eV. Within 1.5 eV of the Fermi level it is lowest (0.30) at +0.20 eV."]}, "run_times": {"this_property": ["Our DFT code, r²SCAN single point with density of states, 2 runs (7 atoms, 9×9×9 k-mesh, 16×16×16 k-mesh for the density of states): 89 s to 1.8 min each on 16 vCPUs.", "Of these, the runs added for the analysis of the shells (methods run: r²SCAN) used 24 vCPU-minutes.", "Of these, the runs added for the analysis of the Fermi level (methods run: r²SCAN) used 29 vCPU-minutes.", "A calculation may also rest on runs that weren't added for it."]}}